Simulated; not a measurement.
{"material": "amorphous Si₇₄K₂₆ oxide", "family": "silicate glasses and oxynitrides", "design": {"base": "Si", "second": "K", "second_percent": 26, "third": null, "third_percent": 0, "fourth": null, "fourth_percent": 0, "nitrogen": 0}, "nominal_atomic_percent": {"K": 9.96, "O": 61.69, "Si": 28.35}, "method": "One cell of this glass, which learned potentials quenched from the melt and DFT then relaxed. One cell's values scatter about the glass's. Springs kept the hot anions from pairing. So fast a quench leaves more disorder than a real glass has, and the composition may really crystallise or unmix. VASP then calculated the cells in r²SCAN+rVV10 at one k-point, without spin. A cell counts as relaxed if no force is over 0.15 eV/Å. A learned potential proposes how the ions follow a strain or a field, and directions in which it slides are pinned. That can leave one cell's modulus a fifth too high. The moduli are Voigt's averages, an upper bound. Neighbours are counted within 1.32 times the cation's usual distance to its three nearest anions, and their means are over the cations. The mean bond length averages each kind of bond's median. The formation energy is from the elements' crystals and molecules, whose runs had their own cutoff and k-meshes, with no correction. The electrons' responses are plain r²SCAN's. The spectrum is of independent electrons on a finer mesh, with the empty bands raised by HSE06's shift. Tauc's line is fitted where α is 30,000 to 200,000 per cm, and no gap is given where it ends well below the cells' lowest transitions. The index is at 633 nm, from ε∞ in a finite field, with that spectrum's dispersion.", "check_against_measurements": {"summary": "Against measurements on dense films and bulk glasses of oxides and oxynitrides, this method's mean error, and its root-mean-square error in a change, were: density 1% low and 5% (45 cases); Young's modulus 18% low and 21% (29 cases); index 1% high and 3% (34 cases); dielectric constant κ 3% low and 37% (76 cases); Tauc gap 13% low and 23% (31 cases, and 1 with no value). Over amorphous materials of all sorts, they were 1% high and 2% for 50 bond lengths, and 1% high and 13% for 53 coordination numbers. No formation energy or thermal conductivity was compared.", "properties": {"density": {"bar": "met", "least_change_taken_as_resolved": "12%"}, "Young's modulus": {"bar": "missed, with an error in a change of 21% (23% among films), against a bar of 11% and 64% for predicting no change", "least_change_taken_as_resolved": "26%"}, "refractive index": {"bar": "missed, with an error in a change of 4.1% among films, against a bar of 3.5% and 19% for predicting no change", "least_change_taken_as_resolved": "7%"}, "dielectric constant κ": {"bar": "missed, with an error in a change of 37% (45% among films), against a bar of 15% and 90% for predicting no change", "least_change_taken_as_resolved": "57%"}, "Tauc gap": {"bar": "missed, with an error in a change of 23%, against a bar of 9% and 39% for predicting no change", "least_change_taken_as_resolved": "26%"}, "mean bond length": {"bar": "missed, with an error in a change of 2.7% among films, against a bar of 2% and 22% for predicting no change", "least_change_taken_as_resolved": "4%"}, "mean coordination number": {"bar": "missed, with an error in a change of 13% (15% among films), against a bar of 10% and 69% for predicting no change", "least_change_taken_as_resolved": "17%"}}}, "atoms_in_the_cell": {"K": 10, "O": 61, "Si": 28}, "density_g_per_cm3": 2.295, "youngs_modulus_gpa": 47.903, "mean_coordination": 4.553, "mean_bond_length_angstrom": 2.048, "formation_energy_ev_per_atom": -2.886, "static_dielectric_constant": 5.168, "refractive_index": 1.481, "tauc_gap_ev": 6.405, "bulk_modulus_gpa": 37.149, "shear_modulus_gpa": 18.638, "electronic_dielectric_constant": 2.167, "hse06_gap_between_levels_at_gamma_ev": 5.405, "failures": [], "structure_from_the_learned_potential": {"cubic_cell_side_angstrom": 11.622, "positions_angstrom": {"K": [[8.417, 4.576, 10.637], [7.888, 3.919, 6.722], [8.072, 0.699, 1.7], [5.343, 5.93, 10.599], [4.467, 5.935, 2.486], [0.087, 4.921, 5.485], [8.362, 0.646, 8.758], [3.165, 7.386, 7.319], [2.712, 8.161, 11.504], [9.192, 8.28, 10.991]], "O": [[5.353, 11.172, 4.457], [6.686, 8.09, 8.088], [4.518, 3.232, 10.668], [5.942, 10.585, 8.46], [1.796, 9.676, 8.429], [11.228, 8.691, 7.404], [10.489, 2.308, 1.144], [6.502, 4.073, 9.059], [8.669, 2.038, 10.87], [7.043, 6.729, 5.814], [0.529, 1.219, 5.088], [7.436, 9.02, 1.251], [2.334, 2.625, 6.361], [5.243, 0.705, 2.087], [4.652, 2.075, 4.233], [11.246, 2.749, 10.326], [8.789, 8.582, 6.578], [2.888, 10.936, 2.013], [0.757, 9.582, 2.977], [9.862, 0.639, 4.063], [11.435, 7.113, 2.826], [2.219, 5.111, 7.177], [10.54, 0.29, 11.111], [7.014, 5.13, 3.761], [10.156, 6.236, 9.753], [1.767, 3.018, 8.866], [2.967, 0.318, 5.284], [1.302, 0.365, 7.35], [7.737, 11.601, 5.571], [11.143, 2.914, 3.472], [5.099, 10.324, 0.555], [0.026, 6.976, 0.197], [9.333, 5.641, 5.046], [11.238, 9.724, 9.894], [8.921, 3.969, 2.345], [2.021, 2.961, 11.511], [2.087, 6.224, 1.71], [11.356, 4.807, 1.651], [5.721, 1.5, 9.073], [5.135, 0.852, 6.661], [6.403, 9.257, 5.764], [7.565, 10.115, 3.512], [3.658, 0.912, 0.069], [5.114, 7.722, 0.782], [4.352, 8.454, 9.309], [1.317, 0.106, 9.966], [9.359, 1.778, 6.535], [0.96, 5.041, 10.335], [4.179, 3.407, 8.035], [10.784, 8.681, 4.836], [6.797, 5.06, 1.068], [6.569, 2.868, 2.599], [0.518, 0.539, 2.571], [9.775, 9.143, 2.417], [8.007, 7.501, 3.471], [4.033, 2.973, 1.681], [10.12, 10.823, 6.28], [3.57, 0.02, 8.63], [6.639, 9.039, 10.508], [0.814, 10.414, 0.546], [0.896, 7.452, 9.392]], "Si": [[10.464, 3.582, 2.144], [7.245, 8.133, 6.582], [11.098, 8.614, 3.255], [0.535, 6.251, 1.603], [10.226, 9.218, 6.248], [5.995, 8.945, 0.412], [4.193, 11.481, 1.179], [0.435, 8.852, 8.762], [7.326, 4.339, 2.345], [10.182, 1.905, 11.217], [3.554, 2.542, 0.143], [2.621, 3.67, 7.614], [9.307, 0.502, 5.649], [2.026, 11.282, 8.585], [5.288, 3.102, 9.188], [11.313, 1.32, 3.742], [1.792, 1.16, 6.041], [0.167, 10.975, 10.803], [4.521, 0.735, 5.165], [5.106, 2.217, 2.669], [5.083, 0.313, 8.196], [7.988, 6.217, 4.526], [1.258, 10.814, 2.065], [6.776, 10.533, 4.857], [8.179, 8.871, 2.683], [1.086, 3.441, 10.254], [11.617, 6.346, 10.281], [5.78, 9.043, 9.093]]}}, "structure_relaxed_by_dft": {"cubic_cell_side_angstrom": 11.594, "positions_angstrom": {"K": [[8.36, 4.6, 10.806], [8.635, 4.267, 7.291], [8.004, 0.714, 1.67], [5.262, 5.916, 10.61], [4.418, 5.938, 2.521], [0.239, 5.009, 5.192], [8.287, 0.657, 8.659], [3.163, 7.317, 7.311], [2.678, 8.166, 11.442], [9.135, 8.225, 10.954]], "O": [[5.365, 11.129, 4.448], [6.713, 8.086, 8.111], [4.509, 3.23, 10.659], [5.885, 10.561, 8.481], [1.836, 9.653, 8.504], [11.294, 8.714, 7.332], [10.416, 2.292, 1.092], [6.544, 4.098, 9.118], [8.603, 2.051, 10.771], [7.102, 6.699, 5.866], [0.552, 1.291, 5.054], [7.384, 8.981, 1.289], [2.465, 2.508, 6.371], [5.214, 0.701, 2.083], [4.569, 2.04, 4.229], [11.203, 2.679, 10.242], [8.828, 8.565, 6.63], [2.872, 10.894, 2.001], [0.758, 9.553, 2.964], [9.834, 0.681, 4.045], [11.422, 7.082, 2.772], [2.184, 5.039, 7.063], [10.43, 0.249, 11.084], [7.001, 5.119, 3.796], [10.082, 6.162, 9.618], [1.777, 2.974, 8.811], [2.937, 0.213, 5.24], [1.272, 0.298, 7.3], [7.729, 0.03, 5.591], [11.108, 2.934, 3.408], [5.077, 10.305, 0.533], [11.546, 6.946, 0.119], [9.382, 5.624, 5.013], [11.188, 9.664, 9.862], [8.845, 3.948, 2.293], [1.988, 2.947, 11.464], [2.05, 6.16, 1.607], [11.247, 4.803, 1.559], [5.714, 1.524, 9.052], [5.074, 0.814, 6.657], [6.449, 9.24, 5.777], [7.616, 10.108, 3.541], [3.625, 0.905, 0.058], [5.046, 7.71, 0.818], [4.34, 8.392, 9.294], [1.224, 0.147, 9.93], [9.413, 1.81, 6.549], [0.901, 4.988, 10.252], [4.198, 3.491, 8.057], [10.746, 8.639, 4.795], [6.688, 5.068, 1.125], [6.51, 2.86, 2.63], [0.515, 0.549, 2.548], [9.755, 9.097, 2.368], [8.004, 7.482, 3.511], [3.973, 2.953, 1.689], [10.116, 10.813, 6.219], [3.526, 0.093, 8.67], [6.613, 8.995, 10.515], [0.785, 10.385, 0.533], [0.874, 7.393, 9.317]], "Si": [[10.388, 3.568, 2.089], [7.28, 8.117, 6.608], [11.069, 8.578, 3.218], [0.493, 6.221, 1.516], [10.236, 9.213, 6.213], [5.954, 8.914, 0.44], [4.171, 11.452, 1.167], [0.457, 8.826, 8.732], [7.253, 4.33, 2.381], [10.108, 1.877, 11.139], [3.526, 2.537, 0.14], [2.648, 3.63, 7.569], [9.302, 0.55, 5.64], [1.998, 11.276, 8.588], [5.316, 3.133, 9.188], [11.288, 1.346, 3.717], [1.802, 1.104, 6.009], [0.11, 10.936, 10.77], [4.484, 0.691, 5.155], [5.048, 2.205, 2.681], [5.044, 0.331, 8.206], [7.998, 6.178, 4.555], [1.245, 10.788, 2.048], [6.799, 10.528, 4.872], [8.165, 8.841, 2.701], [1.066, 3.388, 10.187], [11.54, 6.293, 10.177], [5.762, 9.011, 9.095]]}}, "run_times": ["melt and quench on the learned potential PET-MAD-S 1.6 (with VASP's single points, to correct its pressure), 6 runs (99 to 102 atoms): 3,376 to 11,395 s each on 4 vCPUs (AMD EPYC, Intel Xeon).", "r²SCAN+rVV10 relaxation in VASP, 6 runs (99 to 102 atoms): 504 to 870 s each on 16 vCPUs (AMD EPYC, Intel Xeon).", "r²SCAN response to a field in VASP, 4 runs (99 to 102 atoms): 1,040 to 2,027 s each on 16 vCPUs (AMD EPYC, Intel Xeon).", "r²SCAN+rVV10 force constants in VASP, 4 runs (99 to 102 atoms): 792 to 967 s each on 16 vCPUs (AMD EPYC).", "r²SCAN+rVV10 elastic constants in VASP, 6 runs (99 to 102 atoms): 895 to 1,965 s each on 16 vCPUs (AMD EPYC, Intel Xeon).", "HSE06 levels in VASP, 4 runs (99 to 102 atoms): 201 to 250 s each on 16 vCPUs (AMD EPYC, Intel Xeon).", "r²SCAN optical spectrum in VASP, 4 runs (99 to 102 atoms): 715 to 1,168 s each on 16 vCPUs (AMD EPYC, Intel Xeon).", "r²SCAN response to a field in VASP (again, by damped steps, as the Born charges had missed their sum rule), 2 runs (99 to 102 atoms): 2,316 to 2,918 s each on 16 vCPUs (AMD EPYC)."]}